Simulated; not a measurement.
{"material": "amorphous Si₄O₅N₂", "defect": "Sb in place of Si", "method": "These results are calculated by density functional theory, in the hybrid HSE06 unless a key names another functional. The film is modelled by 6 periodic cells, with no surface, which were chosen from 32 for a low energy, a wide gap and few dangling bonds. First learned NEP potentials quenched them from the melt at about 4 K/ps and a chosen density, with springs against gas molecules, and the learned PET-MAD-S 1.6 annealed those. r²SCAN then aged each by keeping whichever of over 100 local disturbances lowered it, and r²SCAN+rVV10 relaxed it to zero stress. Plain r²SCAN then relaxed its atoms once more. Each site is a random Si atom of a cell. The film only relaxes about the defect, and isn't melted or annealed with it, so an impurity that was there during growth may be bonded otherwise. Our plane-wave PAW DFT code relaxed each charge at fixed volume and spin, first in r²SCAN (500 eV) from distorted starts and from the neighbouring charges' structures, and then in HSE06 (450 eV) from the best of those, at the k-point (¼, ¼, ¼), with Γ too for the band edges. Spin–orbit coupling and zero-point motion are left out. Charged cells have Kumagai and Oba's correction, and vertical levels that of Gake et al., both in our own code, with the film's dielectric constants from perturbation theory in r²SCAN, at Γ in one to three of its cells.", "known_error": "In our tests, mostly on vacancies, H and main-group guests in oxides and nitrides, a site's thermodynamic level in HSE06 moved by 0.05 eV in VASP at the same structures (root mean square), by 0.2 in a cell four times as large, and by 0.2 with 60% more starts, which moved a mean of six sites by 0.1. Most hardly moved, and a few by 1 eV or more. Those starts moved HSE06's vertical levels by 0.4 eV, and formation energies in both HSE06 and r²SCAN by 0.2, apart from two sites in Si₃N₄. Where we compared them, HSE06's gaps of such cells lay from about 1.5 eV under measured ones (SiO₂ and AlN) to about 1 over (Nb₂O₅), so whether a level near an edge is in a real film's gap isn't settled.", "check_against_measurements": "We found no measured level of an identified defect in an amorphous nitride. In HSE06, eleven vertical levels in amorphous oxides were 0.9 eV from measured absorption, photoemission and detrapping energies (root mean square), which misses our bar of 0.6, though an absorption also has the attraction that these leave out. The error in a change was 1.2 eV, against 2.1 for predicting none. HSE06's thermodynamic levels in two silicate glasses failed against redox potentials in melts: under 80% of pairs were in order, and changes were worse than predicting none. A melt compensates each charge and these cells don't, and the errors follow the defect's charge, by about 1 eV for each unit.", "warnings": ["Some of these results are doubtful; see the notes after them."], "definitions": "A level is the Fermi level at which two relaxed charges are equal in energy, whatever barrier lies between them. A vertical level keeps the atoms of its first charge, and has no attraction between electron and hole. Each method's edges are its own highest filled and lowest empty levels of the same cell with nothing added. They can be tail states, and they and the film's own traps can lie on the miscoordinated atoms that a fast quench leaves. U is the level at which a charge gains an electron less that at which it loses one. It is given only at sites where every carrier is on or beside the defect, and the spin on the Sb changes in both steps with no bond between anions made or broken, so its mean needn't be the difference of the mean levels. A carrier counts as spread if under about half of it lies in a sphere of 15 atoms' volume. So small a cell can't hold a shallow, hydrogen-like state. A state with no unpaired electron is spin-restricted. Each method has its own state of each charge, which is the lowest that it found, except that one with a spread carrier has to be 0.7 eV lower to count, and one with a carrier trapped elsewhere 0.5 eV. Charges that weren't tried can be lower, as the film itself can trap further carriers. A bond is any contact within 0.45 Å of the covalent radii's sum that no third atom bridges at over 80°. Formation energies have the Fermi level at the method's own valence edge, and exchange atoms with rhombohedral Sb and Si. They leave out what the glass itself gained, where undoing the defect shows a gain. If the Sb held all the change, its formal valence would be the charge plus 4. An atom's spin or share is that in its Voronoi cell.", "charges_tried": ["+1", "0", "−1"], "site": "3 of 6", "place_angstrom": [10.32, 8.54, 8.07], "bonds_of_the_Si_that_was_there_in_r2scan": "O at 1.62, O at 1.64, N at 1.74, N at 1.76 Å", "the_host_cells_atoms_by_number_of_bonds_in_r2scan": {"N": {"2": 1, "3": 19}, "O": {"2": 49, "3": 1}, "Si": {"4": 40}}, "structure_before_relaxing_made_from_the_r2scan_host": {"lattice_angstrom": [[11.6, 0.267, -0.137], [0.267, 11.379, 0.111], [-0.137, 0.111, 11.269]], "positions_angstrom": {"N1": [10.66, 8.31, 9.76], "N2": [6.32, 10.65, 8.86], "N3": [9.03, 11.58, 1.66], "N4": [0.38, 2.73, 5.43], "N5": [5.75, 4.04, 0.46], "N6": [9.39, 2.13, 3.01], "N7": [0.46, 5.58, 5.05], "N8": [8.71, 9.1, 3.46], "N9": [8.63, 5.84, 7.69], "N10": [0.14, 0.65, 1.58], "N11": [6.67, 2.21, 2.33], "N12": [10.75, 4.31, 6.97], "N13": [6.75, 9.85, 6.01], "N14": [4.08, 11.04, 10.7], "N15": [3.14, 1.03, 8.37], "N16": [11.04, 7.17, 7.24], "N17": [11.23, 8.55, 4.75], "N18": [7.51, 11.49, 4.0], "N19": [1.23, 5.93, 2.29], "N20": [3.11, 2.29, 5.88], "O21": [8.53, 3.52, 9.01], "O22": [10.58, 6.41, 0.52], "O23": [11.06, 1.41, 7.45], "O24": [10.73, 4.4, 2.2], "O25": [3.9, 9.74, 8.29], "O26": [10.17, 6.84, 2.97], "O27": [8.75, 8.47, 7.62], "O28": [2.94, 11.08, 1.73], "O29": [3.9, 3.63, 8.17], "O30": [2.16, 3.85, 3.79], "O31": [10.66, 10.77, 3.22], "O32": [3.96, 5.94, 7.03], "O33": [4.07, 2.56, 1.99], "O34": [8.33, 3.08, 0.31], "O35": [1.47, 10.13, 3.6], "O36": [3.3, 7.2, 0.8], "O37": [1.34, 1.04, 10.48], "O38": [1.55, 10.59, 7.69], "O39": [4.62, 1.1, 4.02], "O40": [4.81, 9.13, 1.45], "O41": [5.85, 6.69, 0.59], "O42": [3.05, 4.59, 0.67], "O43": [1.83, 1.27, 3.64], "O44": [1.87, 7.54, 6.35], "O45": [5.56, 0.97, 6.52], "O46": [10.76, 10.06, 7.71], "O47": [6.25, 8.66, 4.02], "O48": [3.63, 11.07, 6.06], "O49": [3.56, 2.44, 10.71], "O50": [9.65, 4.41, 4.5], "O51": [1.16, 6.38, 10.83], "O52": [8.02, 4.45, 2.36], "O53": [11.61, 11.2, 5.51], "O54": [8.81, 10.16, 10.03], "O55": [7.75, 1.23, 9.98], "O56": [11.31, 10.87, 10.62], "O57": [6.25, 4.62, 7.84], "O58": [5.22, 0.18, 1.65], "O59": [1.4, 2.96, 7.97], "O60": [4.95, 8.57, 10.26], "O61": [7.26, 5.57, 10.06], "O62": [10.77, 5.58, 9.39], "O63": [6.6, 7.23, 6.44], "O64": [3.04, 6.22, 4.48], "O65": [4.67, 5.67, 9.63], "O66": [4.3, 8.2, 5.75], "O67": [10.1, 9.19, 1.02], "O68": [8.22, 11.56, 7.68], "O69": [10.29, 2.01, 10.48], "O70": [8.93, 7.15, 5.3], "Si71": [2.94, 1.07, 10.08], "Si72": [4.12, 3.39, 0.61], "Si73": [5.16, 1.51, 2.57], "Si74": [10.22, 0.91, 2.2], "Si75": [3.32, 6.95, 5.93], "Si76": [3.11, 10.95, 7.59], "Si77": [11.1, 5.98, 1.97], "Si78": [7.33, 9.91, 4.32], "Si79": [1.48, 0.11, 2.59], "Si80": [4.7, 5.01, 8.13], "Si81": [7.89, 1.13, 2.8], "Si82": [7.65, 4.85, 8.64], "Si83": [8.73, 2.47, 10.25], "Si84": [4.25, 1.02, 5.56], "Si85": [11.66, 11.25, 7.12], "Si86": [5.82, 5.58, 10.8], "Si87": [10.34, 5.67, 7.84], "Si88": [4.74, 7.85, 0.46], "Si89": [5.88, 8.44, 5.6], "Si90": [9.41, 10.02, 2.23], "Si91": [8.19, 7.19, 6.76], "Si92": [10.2, 9.68, 10.7], "Si93": [9.71, 7.88, 4.1], "Si94": [9.41, 3.85, 3.0], "Si95": [1.88, 2.52, 4.67], "Si96": [2.24, 5.98, 0.85], "Si97": [0.07, 2.6, 7.14], "Si98": [2.92, 2.53, 7.57], "Si99": [11.06, 4.46, 5.28], "Si100": [11.49, 0.99, 10.96], "Si101": [11.18, 6.78, 10.39], "Si102": [7.14, 3.5, 1.34], "Si103": [1.76, 5.41, 3.88], "Si104": [6.72, 11.09, 7.17], "Si105": [0.36, 7.08, 5.94], "Si106": [4.88, 10.02, 9.55], "Si107": [7.88, 11.23, 9.26], "Si108": [11.73, 10.12, 4.33], "Si109": [4.36, 10.63, 1.11], "Sb110": [10.32, 8.54, 8.07]}}, "gap_in_hse06_ev": 5.06, "gap_in_r2scan_ev": 4.09, "levels": [{"charges": "+1/0", "above_valence_edge_in_hse06_ev": 1.37, "below_conduction_edge_in_hse06_ev": 3.69, "above_valence_edge_in_r2scan_ev": 0.59}, {"charges": "0/−1", "above_valence_edge_in_hse06_ev": 2.01, "below_conduction_edge_in_hse06_ev": 3.05, "above_valence_edge_in_r2scan_ev": 1.36}], "vertical_levels": [{"from_charge": "+1", "to_charge": "0", "above_valence_edge_in_hse06_ev": 3.39, "below_conduction_edge_in_hse06_ev": 1.67}, {"from_charge": "0", "to_charge": "+1", "above_valence_edge_in_hse06_ev": -0.33, "below_conduction_edge_in_hse06_ev": 5.39, "notes_on_hse06": ["Here it lies within the valence band."]}, {"from_charge": "0", "to_charge": "−1", "above_valence_edge_in_hse06_ev": 3.36, "below_conduction_edge_in_hse06_ev": 1.7}, {"from_charge": "−1", "to_charge": "0", "above_valence_edge_in_hse06_ev": 0.8, "below_conduction_edge_in_hse06_ev": 4.26}], "u_by_charge_in_hse06_ev": {"0": 0.64}, "states_in_hse06": [{"charge": "+1", "unpaired_electrons": 0, "lowest_of_the_charges_tried_at_fermi_levels": "below 1.37 eV", "formation_energy_in_r2scan_ev": 5.4, "correction_included_in_hse06_ev": 0.49, "bonds_of_the_added_Sb": "O at 1.85, O at 1.87, N at 1.94, N at 1.96 Å", "other_minima": [{"uncorrected_energy_over_this_in_hse06_ev": 1.03, "unpaired_electrons": 2, "carriers": "some trapped elsewhere in the film"}], "unpaired_electrons_tried_in_either_method": [0, 2], "starts": {"HSE06": 2, "r²SCAN": 15}, "largest_force_ev_per_angstrom": 0.042, "relaxed_positions_of_atoms_that_moved_over_0.15_angstrom": {"N1": [10.75, 8.32, 9.96], "O23": [11.19, 1.5, 7.45], "O27": [8.49, 8.48, 7.5], "O46": [10.62, 10.37, 7.7], "O54": [8.89, 10.08, 9.89], "O63": [6.55, 7.14, 6.26], "Si91": [8.1, 7.1, 6.65]}}, {"charge": "0", "unpaired_electrons": 1, "carriers": "on or beside the defect", "lowest_of_the_charges_tried_at_fermi_levels": "above 1.37 eV and below 2.01 eV", "formation_energy_in_r2scan_ev": 5.99, "bonds_of_the_added_Sb": "O at 1.93, O at 1.99, N at 2.00, N at 2.05 Å", "atoms_with_most_spin": [{"atom": "Sb110", "spin": 0.39}, {"atom": "O46", "spin": 0.23, "from_the_added_atom_angstrom": 2.0, "bonds": "Si at 1.60, Sb at 1.99 Å"}, {"atom": "N16", "spin": 0.2, "from_the_added_atom_angstrom": 2.0, "bonds": "Si at 1.69, Si at 1.70, Sb at 2.05 Å"}], "unpaired_electrons_tried_in_either_method": [1], "starts": {"HSE06": 1, "r²SCAN": 10}, "largest_force_ev_per_angstrom": 0.017, "relaxed_positions_of_atoms_that_moved_over_0.15_angstrom": {"N16": [11.17, 6.96, 7.14], "O23": [11.31, 1.64, 7.51], "O27": [8.8, 8.56, 7.47], "O29": [4.11, 3.54, 8.16], "O35": [1.42, 10.22, 3.77], "O46": [10.57, 10.75, 8.15], "O53": [11.38, 11.21, 5.63], "O56": [11.26, 10.85, 10.82], "O59": [1.56, 3.24, 7.9], "Si85": [11.64, 11.47, 7.2], "Si97": [0.24, 2.78, 7.11], "Sb110": [10.66, 8.77, 7.95]}}, {"charge": "−1", "unpaired_electrons": 0, "carriers": "on or beside the defect", "lowest_of_the_charges_tried_at_fermi_levels": "above 2.01 eV", "formation_energy_in_r2scan_ev": 7.35, "correction_included_in_hse06_ev": 0.2, "bonds_of_the_added_Sb": "O at 2.00, N at 2.06, N at 2.12, O at 2.15 Å", "unpaired_electrons_tried_in_either_method": [0, 2], "starts": {"HSE06": 1, "r²SCAN": 19}, "largest_force_ev_per_angstrom": 0.024, "relaxed_positions_of_atoms_that_moved_over_0.15_angstrom": {"N7": [0.49, 5.55, 4.9], "N16": [11.17, 6.9, 7.11], "O23": [11.33, 1.69, 7.53], "O27": [8.91, 8.59, 7.46], "O28": [2.84, 10.93, 1.82], "O29": [4.11, 3.55, 8.18], "O35": [1.39, 10.28, 3.87], "O46": [10.52, 10.92, 8.37], "O53": [11.27, 11.19, 5.72], "O54": [8.71, 10.1, 10.16], "O56": [11.26, 10.82, 10.91], "O59": [1.56, 3.3, 7.87], "Si85": [11.55, 11.5, 7.32], "Si97": [0.24, 2.8, 7.09], "Si108": [11.62, 10.18, 4.52], "Sb110": [10.84, 8.85, 7.89]}}], "notes_on_the_results": {"warnings": ["HSE06 often shares a hole between two O in silica, as at five of our six sites of Al there, where spin resonance finds it on one."]}}